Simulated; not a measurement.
{"formula": "TiBi2", "space_group": "Fddd", "property": "dilute substitutional solute", "of": {"solute": "La"}, "method": {"name": "r²SCAN supercell, relaxed in a fixed cell and corrected for its strain", "program": "dft", "known_error": "In pure non-magnetic metals, plain r²SCAN missed 22 measured heats of solution by 0.13 eV on average and up to 0.5, 32 changes of volume by 0.6 Å³ and up to 3.8, with transition metals' the worst, and 18 bindings with a vacancy by 0.07 eV and up to 0.2, and all three heats at saturation were 0.3 to 0.7 eV too high; no compound was checked."}, "notes": ["One atom of La took the place of one of Ti or Bi in a supercell of 48 atoms that repeats every 10.2 Å, and the atoms were relaxed in the fixed cell. Each of three unlike sites was calculated.", "An element's sites are numbered in the order in which the structure lists them.", "The values leave out spin–orbit coupling."], "structure": {"origin_choice": 2, "cell": {"a": 5.798, "b": 10.241, "c": 19.64}, "sites": [["Ti", "16g", 0.125, 0.125, 0.2513], ["Bi", "16f", 0.125, 0.292, 0.125], ["Bi", "16g", 0.125, 0.125, 0.5467]], "relaxed_in": "r²SCAN", "starting_structure": "a calculated one from the Open Quantum Materials Database"}, "values": {"replaces": "Ti", "heat_of_solution_from_its_element_eV": -0.77, "chemical_potential_of_the_replaced_atom_for_that_heat_from_its_element_eV": -0.48, "heat_of_solution_at_saturation_eV": 2.08, "change_of_volume_Å3_per_solute_atom": 30.6}, "ground_state": {"method": "r²SCAN", "program": "dft", "energy_above_hull_meV_per_atom": 2, "magnetic_order": "none"}, "notes_on_the_results": {"notes": ["Its heat of solution on Ti is −0.77 eV, counted from double hcp La (space group P6_3/mmc), so dissolving it gives off heat. That is for the growth of the host that favours the solute most, with a chemical potential, counted from the element at 0 K, of −0.48 eV for Ti, in equilibrium with elemental Bi and solid Ti₈Bi₉ from the Materials Project. The heat would be −0.56 eV on Bi1 and −0.50 eV on Bi2, in the growth that favours each. At saturation the heat on Ti is 2.08 eV, with chemical potentials, counted from the elements at 0 K, of −2.84 eV for La and −0.48 eV for Ti, in equilibrium with elemental Bi, solid Ti₈Bi₉ from the Materials Project and solid LaTi₃Bi₄ from our own calculations. That heat depends on how stable solid LaTi₃Bi₄ really is, for which only a predicted structure was used. The higher the heat at saturation, the less dissolves.", "With the La on Ti, relaxing moves the nearest atoms: 2 Ti by 0.17 Å outwards; 8 Bi by 0.17 Å outwards on average. The La ends 0.06 Å off the site, and as nearest neighbours has 2 Ti at 3.11 Å and 8 Bi at 3.14 to 3.24 Å. By the cell's stress and the host's bulk modulus, each atom of La would swell the crystal by 30.6 Å³, or 126% of a mean atom's volume. For the fixed cell's strain, 0.13 eV has been taken off its energy there. For a large misfit, larger cells changed the heats by up to 0.2 eV in our three tests, and may change them by more. This state has no moments, and no run started with one on the solute.", "On Bi1 the La would change the volume by +13.1 Å³, and has 4 Ti at 3.14 to 3.18 Å and 11 Bi at 3.38 to 3.71 Å. On Bi2 it would change the volume by +8.6 Å³, and has 4 Ti at 3.14 to 3.18 Å and 9 Bi at 3.29 to 3.73 Å.", "No site between the atoms was calculated. Each cell was relaxed again after the La had been pushed 0.3 Å off its place, so that no symmetry could hold it. That gained no more than 0.02 eV. A lower form may still have been missed. Zero-point motion and the entropy of vibrations are left out."]}, "run_times": {"this_property": ["Choice of a supercell: 3 s on 16 vCPUs (AMD EPYC).", "r²SCAN single point, 9 runs: from 56 s (12 atoms, 576 k-points) to 8.9 min (48 atoms, 3×3×3 k-mesh, spin-polarised) on 16 vCPUs, summing to 30 min.", "r²SCAN relaxation in a fixed cell, 10 runs (48 atoms, 3×3×3 k-mesh): from 54 s (4 steps) to 4.2 min (spin-polarised, 7 steps) on 16 vCPUs (AMD EPYC), summing to 17 min.", "Together these used 13 vCPU-hours.", "Its runs, timed or not, include those on the perfect crystal, but not any shared ones behind its elements' energies and its competing phases."]}}